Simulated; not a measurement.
{"formula": "Na3Ni2CoO6", "space_group": "C2/m", "property": "refractive index and optical absorption", "method": {"name": "r²SCAN+U by independent particles, moved to HSE06's gap, without excitons, local fields, phonons or spin–orbit coupling", "program": "dft", "known_error": "Our tests don't cover a spectrum that fails its checks."}, "notes": ["HSE06 can hold up moments and open a false gap in a compound that is really a metal, as many with one d electron or a mixed valence are.", "The remaining notes are on the crystal's structure and ground state.", "In our tests on oxides, the gap in r²SCAN with a U missed measured ones by 0.5 eV on average, and was about as often too wide as too narrow.", "r²SCAN+U can choose the wrong magnetic order, or give one to a crystal that really has none."], "caution": "Some of these results are doubtful; see the notes after them.", "values": {"refractive_index_at_589_nm": null, "onset_of_direct_absorption_at_1_per_μm_eV": null}, "structure": {"cell": {"a": 5.202, "b": 8.719, "c": 5.513, "beta": 108.95}, "sites": [["Na", "2a", 0, 0, 0], ["Na", "4g", 0, 0.3312, 0], ["Ni", "4h", 0, 0.1674, 0.5], ["Co", "2d", 0, 0.5, 0.5], ["O", "4i", 0.2448, 0, 0.6921], ["O", "8j", 0.2177, 0.3425, 0.6979]], "relaxed_in": "r²SCAN+U (U = 2.4 eV on Ni and 2.3 eV on Co)", "starting_structure": "a calculated one from the Alexandria database"}, "ground_state": {"method": "r²SCAN+U", "program": "dft", "energy_above_hull_meV_per_atom": 34, "magnetic_order": "antiferromagnetic", "kind_of_order_is_decided_in_this_method": false}, "notes_on_the_results": {"notes": ["The unshifted direct gap is under 0.15 eV. The dipoles grow as one over that gap, and a shift doesn't shrink them, so the absorption near the edge can be far too high. So none of the figures in these notes is given as a value.", "Optical spectrum by independent particles, in the DFT code with r²SCAN+U, without excitons, local fields, phonons or spin–orbit coupling. Every transition is moved up by 1.20 eV, which makes the least direct gap 1.29 eV, as in HSE06. The band gap in HSE06 is 1.26 eV, and without phonons nothing is absorbed between the two.", "The transition across r²SCAN+U's least direct gap is weak: its Kane energy 2|p|²/m is 0.16 eV, as a mean over polarisations. No transition at that point up to 3.0 eV higher has a mean Kane energy of 1 eV. But absorption is strong just above that gap, from transitions at other k-points, so this one doesn't describe the edge, which is given no Kane energy.", "Averaged over polarisations, absorption reaches 1 per μm (10⁴ cm⁻¹) at 1.29 eV, which is 0.04 eV above the band gap of 1.26 eV, and 10 per μm at 1.29 eV. At 589 nm (2.10 eV) it is 30 per μm.", "The polarisations' onsets lie close together: their spread, from where one reaches 1 per μm to where all do, is 0.01 eV.", "Up to 8 eV, the mean ε₂, smoothed by 0.1 eV, has peaks of 61 at 1.4 eV, 4.4 at 2.8 eV, 5.8 at 4.6 eV and 4.5 at 6.1 eV.", "With the ions held, the mean permittivity is 14.73 in the static limit, for a long-wave index of 3.84 and a birefringence of 3.633. At 589 nm the mean refractive index is 0.38 (0.05 along b, 1.90 at 35° from a and 2.50 at 54° from c), with a birefringence of 2.446. That photon's energy lies above the direct gap, so the index there is the real part of a complex one, and can change fast with the wavelength. The mean index rises by 1.9510 from 656 to 486 nm, for an Abbe number of -0.3, which doesn't count, since the crystal absorbs at or near those wavelengths.", "Sunlight (AM1.5G) offers 37.2 mA/cm² above the band gap of 1.26 eV, of which a film 500 nm thick on a mirror, with no reflection at its front, absorbs 35.9. With only the radiative loss of a perfect absorber with that gap, the film's efficiency would be 31.8%.", "The shift exceeds the gap that it corrects, so the strength of the absorption near the edge is uncertain. In a magnet one shift for all transitions is crude, and those within an ion's own shell, which colour many such crystals, are missing.", "The remaining notes are on the crystal's structure and ground state.", "Another structure of this formula, one built by analogy with a form of Na₃Ni₂RhO₆, in space group C2/m, which starts out like the crystal and relaxes to a lower minimum that is 2% smaller in volume, lies 23 meV per atom below the crystal.", "The magnetic order is undecided, since the lowest states are too close to rank with confidence."]}, "run_times": {"this_property": ["HSE06 single point with band energies, 2 runs (24 atoms, 36 k-points, bands at 8 k-points, spin-polarised): 80 to 87 s each on 16 vCPUs (Intel Xeon).", "PBEsol+U single point, 2 runs (24 atoms, 12 k-points, spin-polarised): 10 to 12 s each on 4 vCPUs (Intel Xeon).", "PBEsol+U search for the lowest filling of the orbitals (24 atoms, 12 k-points, spin-polarised, light settings): 5.7 min on 4 vCPUs (Intel Xeon).", "r²SCAN+U single point with independent-particle optics (24 atoms, 384 k-points, 96-point k-mesh for the optics, 205 bands, k·p interpolation between the k-points, spin-polarised): 1.8 min on 16 vCPUs (AMD EPYC).", "r²SCAN+U single point with independent-particle optics (24 atoms, 384 k-points, 1 k-point for the optics, 57 empty bands, spin-polarised): 2.8 min on 16 vCPUs (Intel Xeon).", "Together these used 2.4 vCPU-hours."]}}